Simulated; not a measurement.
{"film": "amorphous In–Ga–Zn oxide (In:Ga:Zn = 1:4:1)", "defect": "an oxygen vacancy", "method": "Plane-wave PAW DFT in VASP 6.6.1, with the potentials In_d, Ga_d_GW, Zn, O and H, at 450 eV, in a periodic amorphous cell of about 72 metal atoms, made self-consistent at the one k-point (¼, ¼, ¼). Each run begins with a rough one in PBEsol, which in a charged cell gives a BRMIX warning, as it starts from neutral atoms. Every run is a single point at a structure that r²SCAN relaxed in our DFT code, in a cell that a learned potential had quenched. A defect's structure is a minimum from a search about one site. It needn't be the lowest there, nor its charge the stable one. The cell has one defect for about 100 O, and a uniform background cancels any charge. Its O are matched to the perfect film's by the least movement, which also names any vacant site, and a distance from the defect is from the nearest of that site and its H. r²SCAN and LAK are meta-GGAs, and HSE06 is a screened hybrid. A hyperfine coupling, as ESR or ENDOR sees it, is between the cell's one unpaired electron and a nucleus, with the atoms at rest, scalar relativity and no spin–orbit coupling. It has an isotropic (Fermi contact) part and a dipolar one, and its principal values include both. The core's polarisation is included for O, and left out for the metals. The nuclear g-factors are 5.586 for ¹H, −0.758 for ¹⁷O, 1.231 for ¹¹⁵In, 1.344 for ⁶⁹Ga and 0.350 for ⁶⁷Zn, from PySCF's table. An atom's spin is that within its own sphere, so the atoms' spins add up to less than one, and H's small sphere holds only about 37% of a neutral H atom's. The spread is the share of the atoms over which the spin lies, by the participation ratio of their spins' sizes. The pattern's standard deviation is that in field of all the ESR lines together, resolved splittings included, from the couplings of all the cell's In, Ga and H, taken as those isotopes, over all directions, at a g of 2 and in a much greater field. It isn't one line's width, and where one nucleus gives most of it, ESR may see separate lines. In, Ga and Zn count as bonded to O within 2.65, 2.35 and 2.5 Å, and to H within 2.45, 2.2 and 2.25, and H to O within 1.3.", "film's_making": "The film is modelled by 8 cubic, periodic and stoichiometric cells of 174 atoms, with no surface and no hydrogen of their own. A learned potential cooled each from a melt, at 10 K/ps from 1,900 to 700 K, at no pressure. r²SCAN relaxed the cells to zero pressure, though a cube keeps a shear stress of about 1 GPa, and aged them: it put a vacancy (neutral, and +2) or a proton at each O, or a hydride beside each metal atom, relaxed, undid that and relaxed again, and kept any form that was over 0.04 eV lower with no O–O or metal–metal bond. A wider search can still find lower ones. A sputtered or ALD film isn't made so, and its structure may differ.", "known_errors": "Such a form is almost never the stable one, and many sites have none. Of about 2,100, 99% lay over the mean of the two neighbouring charges in HSE06, and a neutral H atom by 1.7 to 3.2 eV. In eight small radicals in r²SCAN, each element's largest principal values were on average within 3% of those of PySCF with all electrons. In another, whose spin lies in a p orbital of O, r²SCAN's isotropic part there was 50% too large, and HSE06's 4%. At a Zn with spin in its d shell, the core's term that is left out can exceed the isotropic coupling. In six defects' cells in r²SCAN, four k-points moved the largest isotropic coupling by at most 3%, though in three the gap closed, so a larger cell, which wasn't tried, might not hold the electron so. LAK's and HSE06's values are at r²SCAN's structure, and would differ at their own. No second code has repeated a film.", "lab_check": "Against the largest principal values at ten nuclei, of interstitial Zn in ZnSe, H in CaF₂, muonium in MgO and the radicals ZnH, GaO and InO, HSE06's median miss was 5%, with eight within 30%, which passes our bars of 15% and three quarters. r²SCAN's was 5%, and LAK's 6%. But the only Ga and In among them, in GaO and InO, were 46 and 68% too small in HSE06, 30 and 44% in r²SCAN, and 10 and 12% in LAK. We found no measured coupling of a vacancy, or in a film.", "series": "Hyperfine couplings: oxygen vacancies in amorphous In–Ga–Zn oxide (In:Ga:Zn = 1:4:1)", "cell": {"name": "cell 1, site 108", "atoms_with_no_defect": "In12 Ga48 Zn12 O102", "side_Å": 12.91, "film's_density_g/cm³": 5.53}, "charge": "+1", "metals_about_the_vacant_site_in_the_perfect_film": "InGa2", "atoms_within_4_Å_of_the_defect_or_described_below,_by_their_numbers_in_this_cell,_xyz_in_Å": "the vacant site: 0.00 0.00 0.00; Ga 24: 1.15 1.26 -0.64; Ga 34: -0.82 -0.76 -1.48; In 5: 1.14 -1.44 1.16; O 158: 2.12 -0.33 -0.41; O 128: -0.44 2.41 -0.55; O 106: 0.66 -1.00 -2.59; O 107: -1.32 -2.41 -0.83; O 75: -0.57 -2.10 1.98; O 171: -2.09 0.37 -2.06; Ga 30: -2.18 1.81 -0.89; O 121: 2.01 2.13 0.80; Ga 38: 2.16 -1.69 -1.70; O 100: -2.89 1.32 0.80; O 83: 1.51 1.94 -2.31; O 126: 1.94 -0.22 2.76; O 156: 1.52 -3.05 -0.55; Ga 56: -1.97 -2.72 0.90; Zn 69: 0.19 3.69 0.76; O 137: -1.34 0.66 3.48; Ga 43: 2.95 1.16 2.11; O 123: -3.14 -1.51 1.72; Ga 47: -2.37 1.83 2.57; In 8: -0.15 -4.07 -1.54", "electrons": "one more than O²⁻, OH⁻, H⁻ and H₂ need", "spin's_spread": {"r²SCAN": 0.045, "LAK": 0.045, "HSE06": 0.043}, "atom_with_the_most_spin_in_its_sphere": {"r²SCAN": "Ga 34", "LAK": "Ga 34", "HSE06": "Ga 34"}, "nuclei,_which_are_any_H_and_the_atoms_with_the_most_spin_or_contact_density": [{"nucleus": "⁶⁹Ga of atom 34", "neighbours": "O at 1.80, 1.84 and 1.87 Å; nearest metal Ga at 2.94 Å", "from_the_defect_Å": 1.86, "in_the_perfect_film": "O at 1.80, 1.85, 1.86 and 1.88 Å; nearest metal Ga at 3.00 Å", "moved_from_there_Å": 0.05, "spin_in_s,_p_and_d": {"r²SCAN": "0.059 0.086 0.014", "LAK": "0.060 0.087 0.014", "HSE06": "0.060 0.089 0.016"}, "isotropic_coupling_MHz": {"r²SCAN": 1139, "LAK": 1137, "HSE06": 1139}, "principal_values_MHz": {"r²SCAN": [1078, 1080, 1260], "LAK": [1071, 1073, 1267], "HSE06": [1075, 1077, 1263]}}, {"nucleus": "¹⁷O of atom 158", "neighbours_(and_how_many_O_each_metal_has)": "Ga at 1.88 Å (4 O), Ga at 1.88 Å (4 O), In at 2.16 Å (5 O)", "from_the_defect_Å": 2.19, "in_the_perfect_film": "Ga at 1.84 Å (4 O), Ga at 1.93 Å (5 O), In at 2.46 Å (5 O)", "moved_from_there_Å": 0.61, "spin_in_s,_p_and_d": {"r²SCAN": "0.008 0.096 0.000", "LAK": "0.008 0.098 0.000", "HSE06": "0.008 0.094 0.000"}, "isotropic_coupling_MHz": {"r²SCAN": -68, "LAK": -71, "HSE06": -69}, "principal_values_MHz": {"r²SCAN": [-48, -49, -107], "LAK": [-52, -53, -108], "HSE06": [-49, -50, -109]}}, {"nucleus": "¹⁷O of atom 171", "neighbours_(and_how_many_O_each_metal_has)": "Ga at 1.80 Å (3 O), Ga at 1.86 Å (4 O), In at 2.60 Å (6 O)", "from_the_defect_Å": 2.96, "in_the_perfect_film": "Ga at 1.80 Å (4 O), Ga at 1.86 Å (4 O), In at 2.50 Å (6 O)", "moved_from_there_Å": 0.08, "spin_in_s,_p_and_d": {"r²SCAN": "0.003 0.067 0.000", "LAK": "0.004 0.070 0.000", "HSE06": "0.003 0.065 0.000"}, "isotropic_coupling_MHz": {"r²SCAN": -29.4, "LAK": -31.2, "HSE06": -26.2}, "principal_values_MHz": {"r²SCAN": [-15.4, -15.9, -56.9], "LAK": [-17.8, -18.2, -57.6], "HSE06": [-12.2, -13.0, -53.3]}}, {"nucleus": "⁶⁹Ga of atom 24", "neighbours": "O at 1.83, 1.88, 1.89 and 1.96 Å; nearest metal Ga at 2.94 Å", "from_the_defect_Å": 1.82, "in_the_perfect_film": "O at 1.84, 1.86, 1.89, 1.93 and 2.27 Å; nearest metal Ga at 3.03 Å", "moved_from_there_Å": 0.16, "spin_in_s,_p_and_d": {"r²SCAN": "0.016 0.021 0.011", "LAK": "0.014 0.019 0.011", "HSE06": "0.017 0.022 0.011"}, "isotropic_coupling_MHz": {"r²SCAN": 318, "LAK": 284, "HSE06": 316}, "principal_values_MHz": {"r²SCAN": [299, 301, 355], "LAK": [263, 265, 325], "HSE06": [296, 298, 354]}}, {"nucleus": "¹¹⁵In of atom 5", "neighbours": "O at 2.01, 2.04, 2.16, 2.17 and 2.38 Å; nearest metal Ga at 3.00 Å", "from_the_defect_Å": 2.17, "in_the_perfect_film": "O at 2.04, 2.06, 2.11, 2.16 and 2.39 Å; nearest metal Ga at 3.00 Å", "moved_from_there_Å": 0.08, "spin_in_s,_p_and_d": {"r²SCAN": "0.005 0.004 0.004", "LAK": "0.003 0.002 0.004", "HSE06": "0.006 0.005 0.004"}, "isotropic_coupling_MHz": {"r²SCAN": 153, "LAK": 93, "HSE06": 162}, "principal_values_MHz": {"r²SCAN": [145, 146, 170], "LAK": [84, 85, 109], "HSE06": [153, 153, 181]}}, {"nucleus": "¹¹⁵In of atom 8", "neighbours": "O at 2.04, 2.08, 2.15, 2.19 and 2.38 Å; nearest metal Ga at 3.11 Å", "from_the_defect_Å": 4.35, "in_the_perfect_film": "O at 2.03, 2.07, 2.14, 2.19 and 2.52 Å; nearest metal Ga at 3.18 Å", "moved_from_there_Å": 0.09, "spin_in_s,_p_and_d": {"r²SCAN": "0.002 0.000 0.000", "LAK": "0.002 0.000 0.000", "HSE06": "0.002 0.000 0.000"}, "isotropic_coupling_MHz": {"r²SCAN": 71.6, "LAK": 52.9, "HSE06": 63.4}, "principal_values_MHz": {"r²SCAN": [70.5, 71.2, 73.2], "LAK": [51.7, 52.4, 54.5], "HSE06": [62.3, 62.9, 65.0]}}], "ESR_pattern's_standard_deviation_mT": {"whole": {"r²SCAN": 50.8, "LAK": 48.4, "HSE06": 50.8}, "without_the_nucleus_that_adds_most": {"r²SCAN": 22.3, "LAK": 16.4, "HSE06": 22.5}}, "run_times": ["r²SCAN single point with spin, and hyperfine couplings, in VASP (173 atoms): 1,926 s on 16 vCPUs (Intel Xeon).", "LAK single point with spin, and hyperfine couplings, in VASP (173 atoms): 1,730 s on 16 vCPUs (Intel Xeon).", "HSE06 single point with spin, and hyperfine couplings, in VASP (173 atoms): 4,600 s on 32 vCPUs (AMD EPYC)."]}